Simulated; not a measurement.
{"material": "amorphous SiO₂/largely crystalline HfO₂ with an oxide layer of 50% Ge and 50% Sr", "family": "dipole layers between amorphous silica and largely crystalline hafnia", "design": {"dopant": "Ge", "codopant": "Sr", "share": 50}, "added_cations_1e14_per_cm2": {"Ge": 3.63, "Sr": 3.63}, "method": "Learned potentials made this structure. NEP89 quenched the two films, and PET-MAD relaxed them, and then, with every mass set to 25 u, melted the middle of the stack at 5000 K, held it at 3200 K for 4.5 ps, cooled it to 1400 K in 9 ps and then to 100 K, and relaxed it. r²SCAN at 500 eV (PAW, Γ point, dipole correction) then relaxed it for up to 12 steps, towards 0.12 eV/Å. Atoms tagged 0 stayed where the potentials put them, and those tagged 2 moved as one body. The undoped stacks' and crystalline oxides' values were calculated beforehand in the DFT code, with the same PAW files. A threshold shift is the vacuum step of a blank, which is the same stack with a layer of HfO₂, less this stack's.", "check_against_measurements": "This method missed its check: for six elements, differences between mean shifts were 0.32 V off, where 0.25 was allowed and predicting no change gives 0.44. That supports a large change's direction, and not its size. The other quantities are unchecked. No measured shift was compared for Ge. Measured with Sr alone, in other stacks: the most negative of five caps of unknown dose (Kirsch et al., Applied Physics Letters, 2008), whose shifts were 0.25 to 0.6 V in size (Sivasubramani et al., VLSI Symposium 2007).", "limits": "There is no silicon channel, gate metal or fixed charge, and the layer was put at the interface by hand. The potentials have no explicit long-range electrostatics. PET-MAD's energies favour large dipoles more than r²SCAN's do, so it probably exaggerates differences between layers. The slab's free faces can set its gap. The melt's height is fixed by an assumed volume for each oxide, which the added thickness mostly repeats.", "note": "This is one small glass. Its step scatters from glass to glass by 0.6 to 1.2 V, depending on the layer, so only the mean of many is a prediction. A state's shares are as the DFT code divides it among the atoms, and another division would give other shares.", "zero_of_the_shifts": "The blank only adds HfO₂ to HfO₂, which should shift nothing, yet its vacuum step lies 0.26 ± 0.05 V from that of the stack with no layer, for an unknown cause. So the zero of these shifts is unsure by about that much, and those from the blank were mostly more negative than the measured ones.", "threshold_shift_of_all_cells_V": {"mean": -0.64, "standard_error": 0.074, "cells": 128, "mean_from_the_stack_with_no_layer": -0.375}, "r2SCAN": {"vacuum_step_hafnia_less_silica_eV": -1.186, "slab_gap_eV": 4.365, "highest_filled_state_shares": {"Si": 0.03, "O": 0.95, "Hf": 0.0, "Ge": 0.0, "Sr": 0.02}, "lowest_empty_state_shares": {"Si": 0.0, "O": 0.4, "Hf": 0.59, "Ge": 0.01, "Sr": 0.0}, "threshold_shift_V": -0.341, "largest_force_left_eV_per_angstrom": 0.088, "dopants": {"Ge": {"effective_coordination_number": 4.31, "oxygen_bond_angstrom": 1.793, "share_of_its_oxygens_on_Si": 0.13, "share_of_its_oxygens_on_Hf": 0.67}, "Sr": {"effective_coordination_number": 4.26, "oxygen_bond_angstrom": 2.513, "share_of_its_oxygens_on_Si": 0.53, "share_of_its_oxygens_on_Hf": 0.33}}, "Si_O_Si_bridges": 44, "oxygens_on_one_Si": 8, "O_O_bonds": 0}, "structure_from_the_learned_potentials": {"cell_angstrom": [10.5, 10.5, 29.0], "elements": "Si Si O O Si O Si O Si Si O O O O O O Si O O Si O O Si O O O O O Si O O O O Si O O Si Si O O Si O Si Si O O Si Si O O O O O O Si O O O O O O O Si O O Si O Si Si O O Si O O O Hf Hf O Hf Hf O Hf Hf O O O O O O Hf O O O O O O O O O Hf Hf O O O Hf Hf O O O Hf O O O O Hf O Hf O O Hf Hf O Hf Hf Hf Hf O O O O O Hf O Hf O O O O O Hf O O O Hf O O O O Ge Sr O Sr Ge Ge O O Ge Sr O O O O Sr O", "tags": "10101111000111100010000110110000000110011110001110101001110001100001000111221222111212212211122122212112111212222121112212112121112222112121112211111111111111111111", "positions_angstrom": [[0.258, 5.062, 10.951], [3.743, 7.962, 6.175], [9.899, 0.2, 15.483], [6.683, 7.696, 8.07], [9.553, 9.955, 14.091], [1.262, 7.97, 9.447], [6.684, 9.242, 13.563], [2.678, 5.586, 9.105], [7.82, 4.75, 7.228], [2.595, 2.684, 7.505], [5.491, 1.182, 6.342], [3.091, 3.072, 12.11], [6.629, 9.664, 9.829], [3.526, 8.69, 12.116], [8.987, 2.224, 13.336], [7.615, 5.301, 8.747], [2.109, 6.927, 8.485], [10.08, 1.79, 8.341], [6.671, 6.98, 10.434], [6.416, 6.373, 8.955], [4.412, 10.348, 8.304], [3.906, 3.559, 7.824], [4.159, 0.345, 6.767], [5.36, 10.138, 13.394], [7.123, 8.504, 12.202], [9.396, 4.462, 7.065], [9.671, 4.012, 15.42], [4.668, 0.414, 10.896], [6.806, 7.455, 6.458], [1.114, 6.364, 7.353], [6.284, 1.548, 8.838], [2.072, 2.208, 8.941], [2.573, 7.153, 5.323], [4.028, 4.717, 8.945], [5.128, 5.672, 8.292], [0.332, 3.949, 9.774], [10.115, 7.778, 9.516], [6.64, 1.864, 7.273], [7.368, 5.939, 6.203], [1.821, 5.376, 11.522], [2.725, 2.163, 13.395], [10.117, 8.441, 14.411], [10.362, 1.684, 12.635], [9.496, 8.738, 6.53], [3.752, 9.564, 5.875], [1.523, 3.654, 6.831], [4.109, 10.144, 12.26], [0.532, 2.374, 9.546], [4.346, 4.51, 10.523], [0.493, 5.216, 5.135], [10.285, 0.053, 12.79], [6.892, 3.44, 6.995], [9.838, 4.859, 12.21], [9.544, 8.254, 8.092], [1.056, 6.641, 5.761], [10.075, 6.284, 10.087], [8.994, 8.524, 10.472], [0.158, 1.767, 11.01], [3.296, 7.754, 7.74], [2.926, 1.389, 6.614], [8.011, 1.134, 6.875], [1.097, 2.284, 13.504], [3.316, 4.644, 11.841], [10.473, 7.84, 5.578], [5.292, 7.533, 5.843], [9.605, 1.288, 6.847], [10.063, 10.273, 6.465], [5.464, 0.263, 9.491], [0.107, 3.94, 6.127], [7.954, 8.522, 5.988], [10.096, 2.412, 5.739], [7.374, 8.498, 10.619], [3.331, 5.754, 19.97], [5.605, 3.977, 18.075], [1.945, 3.974, 22.048], [8.664, 0.473, 23.43], [6.979, 2.206, 18.116], [4.663, 7.479, 21.854], [3.418, 0.476, 23.439], [6.079, 2.225, 22.329], [7.136, 4.17, 14.146], [1.9, 9.158, 18.561], [1.796, 2.308, 18.575], [9.915, 3.978, 21.843], [8.471, 8.955, 19.742], [9.914, 0.476, 21.847], [4.714, 2.229, 23.806], [5.86, 9.571, 20.086], [4.664, 0.479, 21.851], [0.831, 5.726, 22.329], [3.228, 2.263, 20.105], [6.396, 6.179, 16.55], [6.005, 9.203, 17.029], [9.913, 7.477, 21.844], [1.944, 7.478, 22.049], [3.097, 7.436, 18.185], [9.962, 2.228, 23.804], [7.522, 9.226, 23.853], [7.521, 5.721, 23.858], [10.328, 9.044, 16.457], [6.079, 9.226, 22.331], [8.501, 2.173, 19.715], [6.318, 7.508, 18.827], [2.271, 2.226, 23.865], [9.794, 7.419, 19.794], [9.467, 0.358, 19.697], [0.452, 7.517, 18.138], [2.272, 9.226, 23.864], [8.549, 5.847, 19.71], [3.416, 7.476, 23.441], [7.193, 0.475, 22.038], [4.664, 3.983, 21.854], [1.944, 0.476, 22.051], [0.344, 4.058, 18.167], [0.831, 2.225, 22.333], [5.223, 1.157, 17.929], [6.897, 5.521, 18.44], [5.808, 5.544, 20.197], [9.963, 9.222, 23.804], [8.668, 7.472, 23.43], [9.513, 3.938, 19.679], [7.52, 2.223, 23.852], [4.401, 0.637, 19.697], [4.451, 7.459, 19.76], [0.83, 9.225, 22.332], [1.883, 5.776, 18.422], [7.194, 3.976, 22.039], [3.404, 9.219, 19.957], [7.79, 0.29, 18.361], [5.814, 2.269, 20.179], [7.19, 7.474, 22.046], [3.416, 3.975, 23.44], [9.962, 5.723, 23.801], [8.667, 3.973, 23.428], [0.62, 5.739, 20.146], [3.03, 0.601, 13.018], [4.713, 5.726, 23.815], [0.459, 2.16, 20.089], [2.27, 5.726, 23.86], [4.4, 3.936, 19.758], [0.576, 9.159, 20.247], [8.157, 3.993, 18.132], [4.715, 9.228, 23.81], [6.076, 5.723, 22.337], [7.934, 10.112, 14.006], [2.909, 3.979, 18.293], [0.074, 10.368, 18.115], [1.401, 2.337, 16.566], [8.304, 3.053, 14.788], [3.769, 0.413, 15.999], [3.568, 2.51, 14.703], [2.109, 7.29, 13.307], [0.644, 3.887, 16.308], [6.847, 7.844, 16.272], [3.884, 5.457, 13.095], [1.821, 9.164, 16.468], [6.95, 9.239, 18.685], [7.797, 5.842, 12.663], [7.443, 2.253, 16.111], [8.466, 8.105, 16.921], [2.736, 0.52, 18.306], [1.611, 5.354, 16.306], [4.968, 4.411, 15.24], [6.505, 7.945, 14.54]]}, "structure_after_r2SCAN": {"cell_angstrom": [10.5, 10.5, 29.0], "elements": "Si Si O O Si O Si O Si Si O O O O O O Si O O Si O O Si O O O O O Si O O O O Si O O Si Si O O Si O Si Si O O Si Si O O O O O O Si O O O O O O O Si O O Si O Si Si O O Si O O O Hf Hf O Hf Hf O Hf Hf O O O O O O Hf O O O O O O O O O Hf Hf O O O Hf Hf O O O Hf O O O O Hf O Hf O O Hf Hf O Hf Hf Hf Hf O O O O O Hf O Hf O O O O O Hf O O O Hf O O O O Ge Sr O Sr Ge Ge O O Ge Sr O O O O Sr O", "tags": "10101111000111100010000110110000000110011110001110101001110001100001000111221222111212212211122122212112111212222121112212112121112222112121112211111111111111111111", "positions_angstrom": [[0.34, 5.068, 10.983], [3.743, 7.962, 6.175], [9.944, 0.008, 15.342], [6.683, 7.696, 8.07], [9.373, 9.804, 14.017], [1.288, 8.009, 9.418], [6.618, 9.191, 13.495], [2.679, 5.581, 9.1], [7.82, 4.75, 7.228], [2.595, 2.684, 7.505], [5.491, 1.182, 6.342], [3.061, 2.86, 11.951], [6.807, 9.676, 9.63], [3.541, 8.355, 12.096], [9.014, 2.104, 13.062], [7.615, 5.301, 8.747], [2.109, 6.927, 8.485], [10.08, 1.79, 8.341], [6.655, 7.006, 10.428], [6.416, 6.373, 8.955], [4.412, 10.348, 8.304], [3.906, 3.559, 7.824], [4.159, 0.345, 6.767], [5.191, 9.927, 13.431], [7.123, 8.725, 12.065], [9.396, 4.462, 7.065], [9.731, 3.84, 15.178], [4.778, 0.107, 10.876], [6.806, 7.455, 6.458], [1.114, 6.364, 7.353], [6.284, 1.548, 8.838], [2.072, 2.208, 8.941], [2.573, 7.153, 5.323], [4.028, 4.717, 8.945], [5.128, 5.672, 8.292], [0.247, 3.776, 10.016], [10.166, 7.707, 9.477], [6.64, 1.864, 7.273], [7.368, 5.939, 6.203], [1.93, 5.242, 11.495], [2.72, 1.872, 13.188], [9.738, 8.221, 14.307], [10.368, 1.406, 12.494], [9.496, 8.738, 6.53], [3.752, 9.564, 5.875], [1.523, 3.654, 6.831], [4.052, 9.838, 12.155], [0.548, 2.273, 9.564], [4.382, 4.415, 10.49], [0.493, 5.216, 5.135], [10.113, -0.197, 12.682], [6.892, 3.44, 6.995], [10.007, 5.209, 12.312], [9.544, 8.254, 8.092], [1.056, 6.641, 5.761], [10.254, 6.165, 9.9], [9.039, 8.342, 10.487], [0.239, 1.42, 10.9], [3.296, 7.754, 7.74], [2.926, 1.389, 6.614], [8.011, 1.134, 6.875], [1.097, 2.009, 13.37], [3.364, 4.439, 11.806], [10.473, 7.84, 5.578], [5.292, 7.533, 5.843], [9.605, 1.288, 6.847], [10.063, 10.273, 6.465], [5.538, 0.193, 9.445], [0.107, 3.94, 6.127], [7.954, 8.522, 5.988], [10.096, 2.412, 5.739], [7.422, 8.499, 10.521], [3.485, 5.449, 19.618], [5.745, 3.698, 17.743], [2.126, 3.66, 21.706], [8.846, 0.159, 23.088], [7.124, 1.908, 17.818], [4.844, 7.165, 21.513], [3.599, 0.162, 23.098], [6.26, 1.911, 21.987], [7.209, 4.053, 13.876], [2.055, 8.84, 18.221], [1.946, 1.979, 18.214], [10.097, 3.664, 21.502], [8.644, 8.684, 19.491], [10.096, 0.162, 21.506], [4.895, 1.915, 23.464], [6.04, 9.26, 19.734], [4.845, 0.165, 21.51], [1.013, 5.412, 21.988], [3.384, 1.94, 19.741], [6.572, 5.875, 16.209], [5.967, 8.926, 16.766], [10.094, 7.163, 21.503], [2.125, 7.163, 21.708], [3.24, 7.127, 17.825], [10.143, 1.914, 23.462], [7.703, 8.912, 23.512], [7.703, 5.407, 23.517], [10.377, 8.795, 16.232], [6.26, 8.912, 21.99], [8.658, 1.88, 19.423], [6.448, 7.19, 18.49], [2.453, 1.912, 23.523], [9.942, 7.124, 19.474], [9.611, 0.087, 19.404], [0.555, 7.224, 17.788], [2.454, 8.912, 23.522], [8.706, 5.557, 19.375], [3.598, 7.162, 23.099], [7.375, 0.161, 21.696], [4.845, 3.669, 21.512], [2.125, 0.162, 21.709], [0.486, 3.806, 17.841], [1.012, 1.911, 21.991], [5.361, 0.9, 17.595], [7.056, 5.212, 18.121], [5.97, 5.226, 19.866], [10.144, 8.908, 23.462], [8.849, 7.158, 23.089], [9.672, 3.646, 19.362], [7.702, 1.909, 23.511], [4.569, 0.315, 19.349], [4.603, 7.158, 19.42], [1.012, 8.911, 21.991], [2.028, 5.464, 18.091], [7.375, 3.662, 21.697], [3.562, 8.907, 19.608], [7.942, 0.005, 18.043], [5.978, 1.963, 19.835], [7.372, 7.159, 21.704], [3.598, 3.661, 23.098], [10.144, 5.409, 23.459], [8.848, 3.659, 23.087], [0.783, 5.449, 19.811], [2.9, 0.324, 12.714], [4.895, 5.412, 23.474], [0.624, 1.866, 19.742], [2.452, 5.412, 23.518], [4.546, 3.626, 19.42], [0.78, 8.813, 19.909], [8.307, 3.679, 17.837], [4.897, 8.914, 23.468], [6.258, 5.409, 21.995], [7.767, 10.121, 14.075], [3.052, 3.667, 17.938], [0.246, 10.101, 17.841], [1.458, 2.07, 16.238], [8.349, 2.922, 14.51], [3.99, 0.052, 15.694], [3.652, 2.132, 14.452], [2.181, 6.894, 13.473], [0.739, 3.63, 15.987], [6.839, 7.583, 16.046], [3.933, 5.144, 13.12], [1.854, 8.797, 16.075], [7.168, 8.906, 18.337], [7.916, 6.008, 12.798], [7.47, 2.078, 15.789], [8.389, 7.973, 16.877], [2.888, 0.189, 17.938], [1.73, 5.088, 15.95], [5.087, 3.986, 15.068], [6.591, 7.763, 14.303]]}, "run_times": ["melt and quench of 2 cells with the learned potential PET-MAD, 64 runs (164 atoms): 3,518 to 6,139 s each on 4 vCPUs (AMD EPYC).", "r²SCAN relaxation, 128 runs (164 atoms): 112 to 991 s each on 16 vCPUs (AMD EPYC, Intel Xeon).", "HSE06 single point, 4 runs (164 atoms): 433 to 729 s each on 16 vCPUs (AMD EPYC, Intel Xeon)."]}